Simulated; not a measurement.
{"formula": "Mg6AlSn", "space_group": "P4/mmm", "property": "orbital make-up of the electronic states", "method": {"name": "r²SCAN, with Löwdin's projections of the states", "program": "our DFT code", "known_error": "In our tests on 61 crystals, our DFT code and VASP agreed within 0.05 eV on a centre and 1 point on a share nine times in ten, but another choice of orbitals often changes a share by 10 to 60% of itself, and typically moves a centre by 0.1 eV, or by 0.3 for an early metal's d and 0.7 for a metal's p."}, "notes": ["Our DFT code projects the states on free atoms' orbitals, made orthogonal by Löwdin's method, and our own script averages over energy, so counts and shares are approximate.", "A shell's centre is the mean energy of the middle 80% of its filled states, over all its element's atoms, and its marks are the means around their 10% and 90% points. Its count includes its share of the bonds, so a formally empty shell has one too.", "Energies are from the Fermi level, and states are counted down to −17 eV. A shell may have gaps between its marks, so its centre is a mean and needn't be a level. Weight in a distant band can pull a mark far out, and the centre too.", "Densities of states are of both spins, and are converged to about 5%, except beside narrow peaks and in dips. Those at the Fermi level are averaged over about 0.1 eV, so beside a steep edge they take in its tail.", "These states are calculated without spin–orbit coupling, which would split Sn 5p."], "caution": "Some of these results are doubtful; see the notes after them.", "values": {"filled_shells": {"Al 3p": {"electrons_per_atom": 3.5, "centre_eV": -2.39, "lower_mark_eV": -5.1, "upper_mark_eV": -0.5}, "Sn 5s": {"electrons_per_atom": 1.8, "centre_eV": -7.45, "lower_mark_eV": -9.0, "upper_mark_eV": -3.2}, "Sn 5p": {"electrons_per_atom": 4.2, "centre_eV": -2.7, "lower_mark_eV": -5.1, "upper_mark_eV": -0.7}}, "states_at_the_fermi_level_per_eV_per_atom": 0.37, "mean_states_per_eV_per_atom_in_ranges_from_the_fermi_level": {"−1.5 to 0 eV": 0.38, "−0.3 to 0 eV": 0.38, "0 to 0.3 eV": 0.37, "0 to 1.5 eV": 0.34}, "shares_at_the_fermi_level_percent": {"Al 3p": 24, "Sn 5p": 16, "Sn 5s": 1, "the rest": 59}, "states_at_the_fermi_level_per_eV_per_atom_of_its_element": {"Al 3p": 0.71, "Sn 5s": 0.036, "Sn 5p": 0.46}}, "structure": {"cell": {"a": 4.409, "c": 8.838}, "sites": [["Mg", "1a", 0, 0, 0], ["Mg", "1b", 0, 0, 0.5], ["Mg", "4i", 0, 0.5, 0.2417], ["Al", "1c", 0.5, 0.5, 0], ["Sn", "1d", 0.5, 0.5, 0.5]], "relaxed_in": "r²SCAN", "starting_structure": "a calculated one from the Alexandria database"}, "ground_state": {"method": "r²SCAN", "program": "our DFT code", "energy_above_hull_meV_per_atom": 37, "magnetic_order": "none"}, "notes_on_the_results": {"notes": ["Within 1.5 eV of the Fermi level the density of states, per eV and atom and averaged over about 0.1 eV, is highest (0.44) at the upper end of that range. Within 1.5 eV of the Fermi level it is lowest (0.26) at +1.05 eV.", "The rest of the states lies in shells that aren't named, such as most elements' outer s, or in no orbital, as between the atoms. At the Fermi level it is so large that the named shells are a poor description. Most metals' empty p shells aren't projected on, so their neighbours' counts and shares take in part of that weight.", "The remaining notes are on the crystal's structure and ground state.", "Learned potentials relaxed some other structures of this formula and put them higher, and DFT didn't calculate them, so one may still be lower."]}, "run_times": {"this_property": ["Our DFT code, r²SCAN single point with density of states (8 atoms, 256 k-points, 1,800-point k-mesh for the density of states): 10 s on 16 vCPUs (AMD EPYC)."]}}